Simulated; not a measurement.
{"pair": "Mg–Kr", "atomic_numbers": [12, 36], "series": ["Short-range repulsion between Mg and another atom", "Short-range repulsion between Kr and another atom"], "about": "The energy of two neutral atoms as they're pushed together, over that of the separate atoms in the same method. It sets how an ion scatters and slows in plasma etching, sputtering and implantation. Each value is that of the lowest electronic state found with the nuclei at rest. A real collision can be too fast to stay in that state, and can eject electrons, and in a solid the neighbours change the last few eV.", "method": "All-electron calculations in PySCF, spin-unrestricted, with scalar relativity (spin-free X2C), Gaussian nuclei, density fitting and no spin–orbit coupling. The basis is Dyall's uncontracted all-electron triple-zeta one, to which we added even-tempered diffuse functions, and d and f functions in its gaps. It has no counterpoise correction. Of the functionals, r²SCAN is the main one, and only ωB97M-V has a term for dispersion.", "search": "At each distance r²SCAN searched the spins and the numbers of filled σ, π, δ and φ orbitals, in the like double-zeta basis, with real orbitals and the symmetry C2v. It moved one electron at a time, tried the neighbouring distances' configurations and orbitals, and tried opposite spins on the two atoms. The other methods ranked up to twelve of its configurations within 2 eV of its lowest, in that basis. Its own lowest few and each of theirs were then run in the triple-zeta basis, where each method gives its lowest. They all start from r²SCAN's orbitals, so they can miss a state that it puts higher or lacks, as where Hartree–Fock would part the two spins further, or slide into another of the same symmetry. No solution's stability was tested, so one may be a saddle point, and too high. For each free atom, up to eight within 2 eV were run in every method. A d-block atom was also run from every high-spin filling of its s and d orbitals, and of their hybrids. Under about 100 eV, Hartree–Fock then made a like search of its own for the pair, and gives the lower of its two results. MP2 and CCSD(T) weren't run on that search's states.", "correlated_methods": "CCSD(T) is unrestricted MP2 in the triple-zeta basis, plus the difference between CCSD(T) and MP2 in the double-zeta one, without its highest empty orbitals. For the pair it's the lowest over the configurations that are lowest in r²SCAN, ωB97M-V or MP2. A run with an amplitude over 0.6 has broken down, and isn't counted, for the pair or for an atom. CCSD(T) also needs the same Hartree–Fock determinant in both bases. So under 100 eV it isn't given where a jump in the difference between their MP2 correlation energies suggests otherwise, as at about 0.2% of points. MP2 and CCSD(T) correlate the outer 36 of the 48 electrons, and are given only at distances where a gap still lies between those and the rest. In MP2 tests of four heavy pairs that freeze shallow shells, that raised the repulsion by up to 4% at 20 to 110 eV, and by up to 16% at a few eV.", "formulas": "ZBL, Kr–C and Molière aren't calculations of this pair. They're the general screened Coulomb formulas that simulators of sputtering and implantation use, with the last two on Firsov's screening length, as in SDTrimSP's manual (Mutzke et al., report IPP 2019-02).", "numerical_checks": "A sample of 89 pairs was searched again, about twice as widely. Atoms with open d shells are the hardest to search, and there is one such atom in 39 of those pairs, and two in 14. Of the sample's 1845 distances, the second search was over 0.05 eV lower at 5 (at worst by 0.08 eV, for Mg–La at 2.2 Å, or 4% of its energy of 2.11 eV), and the first at 4 (at worst by 0.12 eV, for Br–Zr at 2 Å, or 7.1% of its energy of -1.67 eV). At 24 test geometries of 12 pairs, a much finer grid, exact integrals on the same density, and dropping fewer nearly dependent functions each moved r²SCAN's repulsion by at most 0.004 eV, and at most 0.7%.", "lab_check": "This sort of pair hasn't been checked against measurements, which we have only for pairs of noble gases. Pairs of noble gases missed our check against 26 curves of 14 pairs, which were fitted to the scattering of fast beams between 1954 and 1974, and mostly come from one review (Leonas, Sov. Phys. Usp. 15, 266 (1973)). At the middles of those curves, from 0.4 to 78 eV, r²SCAN's closest approach is off by a mean 5.4% (the mark was 5%, the signed mean is +3.7% and the worst 13%), CCSD(T)'s by 5.4% and the ZBL formula's by 9.7%. In its changes between pairs, of a mean 0.61 Å, r²SCAN is off by 21% (the mark was a third), with the right sign in 219 of the 222 over 0.1 Å.", "free_atoms_in_r²SCAN": {"Mg": {"spin": 0, "highest_filled_level_eV": -4.82}, "Kr": {"spin": 0, "highest_filled_level_eV": -9.65}}, "energies_eV": [{"distance_Å": 0.2, "r²SCAN": 8259.5, "LDA": 8244.0, "PBE0": 8257.1, "ωB97M-V": 8261.1, "Hartree–Fock": 8269.8, "MP2": 8262.7, "CCSD(T)": 8263.6, "ZBL": 8091.2, "Kr–C": 8127.0, "Molière": 7866.8}, {"distance_Å": 0.25, "r²SCAN": 5179.7, "LDA": 5167.4, "PBE0": 5178.1, "ωB97M-V": 5181.5, "Hartree–Fock": 5189.4, "MP2": 5182.0, "CCSD(T)": 5182.9, "ZBL": 5030.9, "Kr–C": 5109.9, "Molière": 5034.8}, {"distance_Å": 0.3, "r²SCAN": 3388.3, "LDA": 3377.6, "PBE0": 3386.6, "ωB97M-V": 3389.4, "Hartree–Fock": 3395.8, "MP2": 3389.5, "CCSD(T)": 3390.0, "ZBL": 3307.9, "Kr–C": 3398.8, "Molière": 3439.0}, {"distance_Å": 0.35, "r²SCAN": 2306.0, "LDA": 2296.8, "PBE0": 2304.4, "ωB97M-V": 2306.8, "Hartree–Fock": 2311.4, "MP2": 2306.6, "CCSD(T)": 2306.9, "ZBL": 2266.8, "Kr–C": 2352.1, "Molière": 2459.2}, {"distance_Å": 0.4, "r²SCAN": 1633.5, "LDA": 1625.4, "PBE0": 1632.1, "ωB97M-V": 1634.3, "Hartree–Fock": 1638.2, "MP2": 1634.0, "CCSD(T)": 1634.2, "ZBL": 1604.5, "Kr–C": 1677.3, "Molière": 1817.7}, {"distance_Å": 0.45, "r²SCAN": 1200.4, "LDA": 1193.1, "PBE0": 1199.3, "ωB97M-V": 1201.2, "Hartree–Fock": 1205.2, "MP2": 1201.0, "CCSD(T)": 1201.3, "ZBL": 1165.7, "Kr–C": 1224.8, "Molière": 1376.6}, {"distance_Å": 0.5, "r²SCAN": 907.0, "LDA": 900.4, "PBE0": 906.2, "ωB97M-V": 907.9, "Hartree–Fock": 912.5, "MP2": 907.8, "CCSD(T)": 908.3, "ZBL": 865.2, "Kr–C": 912.1, "Molière": 1061.7}, {"distance_Å": 0.6, "r²SCAN": 529.7, "LDA": 524.8, "PBE0": 529.2, "ωB97M-V": 530.5, "Hartree–Fock": 534.0, "MP2": 530.1, "CCSD(T)": 530.5, "ZBL": 501.7, "Kr–C": 530.4, "Molière": 656.3}, {"distance_Å": 0.7, "r²SCAN": 312.8, "LDA": 309.5, "PBE0": 312.6, "ωB97M-V": 313.4, "Hartree–Fock": 315.0, "MP2": 312.5, "CCSD(T)": 312.6, "ZBL": 306.3, "Kr–C": 324.2, "Molière": 420.2}, {"distance_Å": 0.8, "r²SCAN": 194.1, "LDA": 191.4, "PBE0": 193.9, "ωB97M-V": 194.5, "Hartree–Fock": 195.8, "MP2": 193.7, "CCSD(T)": 193.8, "ZBL": 194.4, "Kr–C": 205.9, "Molière": 275.5}, {"distance_Å": 0.9, "r²SCAN": 127.7, "LDA": 125.4, "PBE0": 127.5, "ωB97M-V": 128.0, "Hartree–Fock": 129.3, "MP2": 127.4, "CCSD(T)": 127.5, "ZBL": 127.1, "Kr–C": 134.8, "Molière": 183.7}, {"distance_Å": 1.0, "r²SCAN": 88.1, "LDA": 86.16, "PBE0": 87.99, "ωB97M-V": 88.37, "Hartree–Fock": 89.64, "MP2": 87.94, "CCSD(T)": 88.0, "ZBL": 85.07, "Kr–C": 90.26, "Molière": 124.1}, {"distance_Å": 1.1, "r²SCAN": 62.5, "LDA": 60.77, "PBE0": 62.39, "ωB97M-V": 62.7, "Hartree–Fock": 64.0, "MP2": 62.38, "CCSD(T)": 62.47, "ZBL": 58.11, "Kr–C": 61.56, "Molière": 84.7}, {"distance_Å": 1.2, "r²SCAN": 44.68, "LDA": 43.12, "PBE0": 44.56, "ωB97M-V": 44.82, "Hartree–Fock": 46.08, "MP2": 44.53, "CCSD(T)": 44.66, "ZBL": 40.39, "Kr–C": 42.59, "Molière": 58.29}, {"distance_Å": 1.3, "r²SCAN": 31.81, "LDA": 30.44, "PBE0": 31.7, "ωB97M-V": 31.92, "Hartree–Fock": 33.06, "MP2": 31.63, "CCSD(T)": 31.77, "ZBL": 28.51, "Kr–C": 29.81, "Molière": 40.4}, {"distance_Å": 1.4, "r²SCAN": 22.53, "LDA": 21.35, "PBE0": 22.43, "ωB97M-V": 22.62, "Hartree–Fock": 23.6, "MP2": 22.33, "CCSD(T)": 22.47, "ZBL": 20.41, "Kr–C": 21.05, "Molière": 28.17}, {"distance_Å": 1.5, "r²SCAN": 15.92, "LDA": 14.94, "PBE0": 15.86, "ωB97M-V": 16.02, "Hartree–Fock": 16.83, "MP2": 15.74, "CCSD(T)": 15.87, "ZBL": 14.81, "Kr–C": 14.98, "Molière": 19.74}, {"distance_Å": 1.6, "r²SCAN": 11.28, "LDA": 10.46, "PBE0": 11.24, "ωB97M-V": 11.38, "Hartree–Fock": 12.06, "MP2": 11.12, "CCSD(T)": 11.23, "ZBL": 10.87, "Kr–C": 10.72, "Molière": 13.9}, {"distance_Å": 1.8, "r²SCAN": 5.795, "LDA": 5.237, "PBE0": 5.802, "ωB97M-V": 5.912, "Hartree–Fock": 6.388, "MP2": 5.706, "CCSD(T)": 5.777, "ZBL": 6.054, "Kr–C": 5.577, "Molière": 6.965}, {"distance_Å": 2.0, "r²SCAN": 3.138, "LDA": 2.73, "PBE0": 3.159, "ωB97M-V": 3.249, "Hartree–Fock": 3.618, "MP2": 3.095, "CCSD(T)": 3.143, "ZBL": 3.502, "Kr–C": 2.944, "Molière": 3.535}, {"distance_Å": 2.2, "r²SCAN": 1.806, "LDA": 1.483, "PBE0": 1.824, "ωB97M-V": 1.895, "Hartree–Fock": 2.215, "MP2": 1.793, "CCSD(T)": 1.83, "ZBL": 2.092, "Kr–C": 1.572, "Molière": 1.812}, {"distance_Å": 2.4, "r²SCAN": 1.097, "LDA": 0.82, "PBE0": 1.102, "ωB97M-V": 1.153, "Hartree–Fock": 1.449, "MP2": 1.096, "CCSD(T)": 1.132, "ZBL": 1.282, "Kr–C": 0.847, "Molière": 0.936}, {"distance_Å": 2.6, "r²SCAN": 0.691, "LDA": 0.445, "PBE0": 0.681, "ωB97M-V": 0.713, "Hartree–Fock": 0.986, "MP2": 0.689, "CCSD(T)": 0.726, "ZBL": 0.803, "Kr–C": 0.459, "Molière": 0.487}, {"distance_Å": 2.8, "r²SCAN": 0.442, "LDA": 0.224, "PBE0": 0.421, "ωB97M-V": 0.435, "Hartree–Fock": 0.682, "MP2": 0.432, "CCSD(T)": 0.47, "ZBL": 0.511, "Kr–C": 0.251, "Molière": 0.255}, {"distance_Å": 3.0, "r²SCAN": 0.281, "LDA": 0.093, "PBE0": 0.256, "ωB97M-V": 0.258, "Hartree–Fock": 0.471, "MP2": 0.264, "CCSD(T)": 0.302, "ZBL": 0.329, "Kr–C": 0.138, "Molière": 0.134}, {"distance_Å": 3.25, "r²SCAN": 0.154, "LDA": 0.006, "PBE0": 0.131, "ωB97M-V": 0.124, "Hartree–Fock": 0.293, "MP2": 0.134, "CCSD(T)": 0.17, "ZBL": 0.193, "Kr–C": 0.065, "Molière": 0.061}, {"distance_Å": 3.5, "r²SCAN": 0.078, "LDA": -0.033, "PBE0": 0.062, "ωB97M-V": 0.052, "Hartree–Fock": 0.179, "MP2": 0.06, "CCSD(T)": 0.093, "ZBL": 0.115, "Kr–C": 0.031, "Molière": 0.027}, {"distance_Å": 3.75, "r²SCAN": 0.036, "LDA": -0.045, "PBE0": 0.025, "ωB97M-V": 0.014, "Hartree–Fock": 0.107, "MP2": 0.021, "CCSD(T)": 0.05, "ZBL": 0.069, "Kr–C": 0.015, "Molière": 0.013}], "closest_approach": {"about": "The turning point of a head-on collision with that energy in the centre-of-mass frame, by interpolating each method's energies.", "values": [{"energy_eV": 1, "distance_Å": {"r²SCAN": 2.439, "LDA": 2.333, "PBE0": 2.44, "ωB97M-V": 2.459, "Hartree–Fock": 2.593, "MP2": 2.439, "CCSD(T)": 2.455, "ZBL": 2.505, "Kr–C": 2.346, "Molière": 2.38}, "formulas'_errors_in_%_of_r²SCAN's_distance": {"ZBL": 2.7, "Kr–C": -3.8, "Molière": -2.4}, "of_the_methods_but_Hartree–Fock": {"spread_in_%_of_r²SCAN's_distance": 5.2, "against_ZBL": "all stop the atoms closer together"}}, {"energy_eV": 3, "distance_Å": {"r²SCAN": 2.016, "LDA": 1.97, "PBE0": 2.018, "ωB97M-V": 2.028, "Hartree–Fock": 2.073, "MP2": 2.011, "CCSD(T)": 2.016, "ZBL": 2.059, "Kr–C": 1.994, "Molière": 2.049}, "formulas'_errors_in_%_of_r²SCAN's_distance": {"ZBL": 2.2, "Kr–C": -1.1, "Molière": 1.7}, "of_the_methods_but_Hartree–Fock": {"spread_in_%_of_r²SCAN's_distance": 2.9, "against_ZBL": "all stop the atoms closer together"}}, {"energy_eV": 10, "distance_Å": {"r²SCAN": 1.635, "LDA": 1.613, "PBE0": 1.634, "ωB97M-V": 1.638, "Hartree–Fock": 1.657, "MP2": 1.631, "CCSD(T)": 1.634, "ZBL": 1.628, "Kr–C": 1.621, "Molière": 1.695}, "formulas'_errors_in_%_of_r²SCAN's_distance": {"ZBL": -0.5, "Kr–C": -0.9, "Molière": 3.6}, "of_the_methods_but_Hartree–Fock": {"spread_in_%_of_r²SCAN's_distance": 1.6, "against_ZBL": "they disagree on the sign"}}, {"energy_eV": 30, "distance_Å": {"r²SCAN": 1.317, "LDA": 1.304, "PBE0": 1.316, "ωB97M-V": 1.318, "Hartree–Fock": 1.329, "MP2": 1.315, "CCSD(T)": 1.317, "ZBL": 1.285, "Kr–C": 1.298, "Molière": 1.382}, "formulas'_errors_in_%_of_r²SCAN's_distance": {"ZBL": -2.4, "Kr–C": -1.4, "Molière": 5.0}, "of_the_methods_but_Hartree–Fock": {"spread_in_%_of_r²SCAN's_distance": 1.1, "against_ZBL": "all stop the atoms farther apart"}}, {"energy_eV": 100, "distance_Å": {"r²SCAN": 0.965, "LDA": 0.959, "PBE0": 0.964, "ωB97M-V": 0.966, "Hartree–Fock": 0.969, "MP2": 0.964, "CCSD(T)": 0.964, "ZBL": 0.959, "Kr–C": 0.974, "Molière": 1.056}, "formulas'_errors_in_%_of_r²SCAN's_distance": {"ZBL": -0.6, "Kr–C": 0.9, "Molière": 9.5}, "of_the_methods_but_Hartree–Fock": {"spread_in_%_of_r²SCAN's_distance": 0.7, "against_ZBL": "all stop the atoms farther apart"}}, {"energy_eV": 300, "distance_Å": {"r²SCAN": 0.708, "LDA": 0.706, "PBE0": 0.708, "ωB97M-V": 0.709, "Hartree–Fock": 0.71, "MP2": 0.708, "CCSD(T)": 0.708, "ZBL": 0.704, "Kr–C": 0.717, "Molière": 0.779}, "formulas'_errors_in_%_of_r²SCAN's_distance": {"ZBL": -0.6, "Kr–C": 1.2, "Molière": 10.0}, "of_the_methods_but_Hartree–Fock": {"spread_in_%_of_r²SCAN's_distance": 0.4, "against_ZBL": "all stop the atoms farther apart"}}, {"energy_eV": 1000, "distance_Å": {"r²SCAN": 0.4824, "LDA": 0.4811, "PBE0": 0.4822, "ωB97M-V": 0.4825, "Hartree–Fock": 0.4833, "MP2": 0.4825, "CCSD(T)": 0.4826, "ZBL": 0.4753, "Kr–C": 0.4841, "Molière": 0.512}, "formulas'_errors_in_%_of_r²SCAN's_distance": {"ZBL": -1.5, "Kr–C": 0.4, "Molière": 6.1}, "of_the_methods_but_Hartree–Fock": {"spread_in_%_of_r²SCAN's_distance": 0.3, "against_ZBL": "all stop the atoms farther apart"}}, {"energy_eV": 3000, "distance_Å": {"r²SCAN": 0.3153, "LDA": 0.3149, "PBE0": 0.3152, "ωB97M-V": 0.3153, "Hartree–Fock": 0.3156, "MP2": 0.3153, "CCSD(T)": 0.3154, "ZBL": 0.3125, "Kr–C": 0.3164, "Molière": 0.3197}, "formulas'_errors_in_%_of_r²SCAN's_distance": {"ZBL": -0.9, "Kr–C": 0.4, "Molière": 1.4}, "of_the_methods_but_Hartree–Fock": {"spread_in_%_of_r²SCAN's_distance": 0.2, "against_ZBL": "all stop the atoms farther apart"}}]}, "momentum_transfer_cross_section": {"about": "The classical scattering integral of 1 − cos θ over the impact area, at that energy in the centre-of-mass frame, by our own quadrature. A calculated curve counts only where it's positive, so the pair's attraction is left out. The nuclear stopping is the energy that the moving atom loses to one at rest, integrated over the impact area, and so is that area times half its loss in a head-on collision. It's for the elements' mean masses, and leaves out electronic stopping.", "values": [{"energy_eV": 100, "area_Å²": {"r²SCAN": 3.61, "LDA": 3.56, "PBE0": 3.6, "ωB97M-V": 3.61, "Hartree–Fock": 3.65, "MP2": 3.6, "CCSD(T)": 3.6, "ZBL": 3.47, "Kr–C": 3.58, "Molière": 4.17}, "formulas'_errors_in_%_of_r²SCAN's_area": {"ZBL": -3.7, "Kr–C": -0.6, "Molière": 15.5}, "nuclear_stopping": {"Mg on Kr": {"energy_in_the_laboratory_eV": 129, "eV_Å²": {"r²SCAN": 162.0, "ZBL": 156.0}}, "Kr on Mg": {"energy_in_the_laboratory_eV": 445, "eV_Å²": {"r²SCAN": 559.0, "ZBL": 538.0}}}}, {"energy_eV": 300, "area_Å²": {"r²SCAN": 1.95, "LDA": 1.94, "PBE0": 1.95, "ωB97M-V": 1.96, "Hartree–Fock": 1.96, "MP2": 1.95, "CCSD(T)": 1.95, "ZBL": 1.94, "Kr–C": 2.01, "Molière": 2.39}, "formulas'_errors_in_%_of_r²SCAN's_area": {"ZBL": -0.6, "Kr–C": 2.9, "Molière": 22.2}, "nuclear_stopping": {"Mg on Kr": {"energy_in_the_laboratory_eV": 387, "eV_Å²": {"r²SCAN": 263.0, "ZBL": 262.0}}, "Kr on Mg": {"energy_in_the_laboratory_eV": 1334, "eV_Å²": {"r²SCAN": 908.0, "ZBL": 903.0}}}}, {"energy_eV": 1000, "area_Å²": {"r²SCAN": 0.957, "LDA": 0.952, "PBE0": 0.956, "ωB97M-V": 0.957, "Hartree–Fock": 0.961, "MP2": 0.957, "CCSD(T)": 0.957, "ZBL": 0.928, "Kr–C": 0.963, "Molière": 1.11}, "formulas'_errors_in_%_of_r²SCAN's_area": {"ZBL": -2.9, "Kr–C": 0.7, "Molière": 16.4}, "nuclear_stopping": {"Mg on Kr": {"energy_in_the_laboratory_eV": 1290, "eV_Å²": {"r²SCAN": 430.0, "ZBL": 417.0}}, "Kr on Mg": {"energy_in_the_laboratory_eV": 4448, "eV_Å²": {"r²SCAN": 1480.0, "ZBL": 1440.0}}}}, {"energy_eV": 3000, "area_Å²": {"r²SCAN": 0.433, "LDA": 0.431, "PBE0": 0.432, "ωB97M-V": 0.433, "Hartree–Fock": 0.434, "MP2": 0.433, "CCSD(T)": 0.433, "ZBL": 0.425, "Kr–C": 0.439, "Molière": 0.47}, "formulas'_errors_in_%_of_r²SCAN's_area": {"ZBL": -1.8, "Kr–C": 1.5, "Molière": 8.7}, "nuclear_stopping": {"Mg on Kr": {"energy_in_the_laboratory_eV": 3870, "eV_Å²": {"r²SCAN": 584.0, "ZBL": 573.0}}, "Kr on Mg": {"energy_in_the_laboratory_eV": 13343, "eV_Å²": {"r²SCAN": 2010.0, "ZBL": 1980.0}}}}]}, "electronic_states": {"about": "In r²SCAN. The screening is the energy as a share of the bare nuclei's repulsion. The spin is the excess of electrons with one spin over those with the other, or 2S. Where S² is well over S(S + 1), the determinant mixes several spin states, and its spin needn't be the true ground state's. Other methods' spins are given where their lowest configuration's differs. A dipole is positive if the second atom's end is. The next configuration's energy is over the lowest's, and is given only where one that was run lies within 1 eV. It has to differ in its numbers of σ, π, δ or φ electrons, or of doubly filled orbitals.", "values": [{"distance_Å": 0.2, "screening": 0.266, "electrons": "21 σ, 20 π, 7 δ", "spin": 2, "S²": 2.0, "highest_filled_level_eV": -4.06, "dipole_D": -0.22, "starts_tried": 12}, {"distance_Å": 0.25, "screening": 0.208, "electrons": "21 σ, 20 π, 7 δ", "spin": 2, "S²": 2.0, "highest_filled_level_eV": -3.14, "dipole_D": 0.15, "next_configuration_eV": 0.25, "starts_tried": 20}, {"distance_Å": 0.3, "screening": 0.163, "electrons": "22 σ, 20 π, 6 δ", "spin": 0, "S²": 1.0, "highest_filled_level_eV": -4.25, "dipole_D": 2.28, "spin_in_other_methods": {"LDA": 2, "PBE0": 2, "ωB97M-V": 2, "Hartree–Fock": 2, "MP2": 2, "CCSD(T)": 2}, "next_configuration_eV": 0.8, "starts_tried": 19}, {"distance_Å": 0.35, "screening": 0.13, "electrons": "22 σ, 20 π, 6 δ", "spin": 0, "S²": 1.0, "highest_filled_level_eV": -3.67, "dipole_D": 2.63, "spin_in_other_methods": {"LDA": 2, "PBE0": 2, "ωB97M-V": 2, "Hartree–Fock": 2, "MP2": 2, "CCSD(T)": 2}, "next_configuration_eV": 0.74, "starts_tried": 19}, {"distance_Å": 0.4, "screening": 0.105, "electrons": "22 σ, 20 π, 6 δ", "spin": 0, "S²": 1.0, "highest_filled_level_eV": -3.23, "dipole_D": 3.02, "spin_in_other_methods": {"LDA": 2, "PBE0": 2, "ωB97M-V": 2, "Hartree–Fock": 2, "MP2": 2, "CCSD(T)": 2}, "next_configuration_eV": 0.73, "starts_tried": 16}, {"distance_Å": 0.45, "screening": 0.0868, "electrons": "22 σ, 20 π, 6 δ", "spin": 0, "S²": 1.0, "highest_filled_level_eV": -2.92, "dipole_D": 3.22, "spin_in_other_methods": {"LDA": 2, "PBE0": 2, "ωB97M-V": 2, "Hartree–Fock": 2, "MP2": 2, "CCSD(T)": 2}, "next_configuration_eV": 0.73, "starts_tried": 16}, {"distance_Å": 0.5, "screening": 0.0729, "electrons": "22 σ, 20 π, 6 δ", "spin": 0, "S²": 1.0, "highest_filled_level_eV": -2.52, "dipole_D": 3.02, "spin_in_other_methods": {"LDA": 2, "PBE0": 2, "ωB97M-V": 2, "Hartree–Fock": 2, "MP2": 2, "CCSD(T)": 2}, "next_configuration_eV": 0.73, "starts_tried": 17}, {"distance_Å": 0.6, "screening": 0.0511, "electrons": "22 σ, 20 π, 6 δ", "spin": 0, "S²": 1.0, "highest_filled_level_eV": -1.4, "dipole_D": 1.16, "spin_in_other_methods": {"LDA": 2, "PBE0": 2, "ωB97M-V": 2, "Hartree–Fock": 2, "MP2": 2, "CCSD(T)": 2}, "next_configuration_eV": 0.2, "starts_tried": 18}, {"distance_Å": 0.7, "screening": 0.0352, "electrons": "23 σ, 20 π, 5 δ", "spin": 2, "S²": 2.0, "highest_filled_level_eV": -1.9, "dipole_D": 2.22, "spin_in_other_methods": {"LDA": 0, "PBE0": 0, "ωB97M-V": 0, "MP2": 0, "CCSD(T)": 0}, "next_configuration_eV": 0.15, "starts_tried": 18}, {"distance_Å": 0.8, "screening": 0.025, "electrons": "24 σ, 20 π, 4 δ", "spin": 0, "S²": 0.0, "highest_filled_level_eV": -3.1, "dipole_D": 3.43, "next_configuration_eV": 0.37, "starts_tried": 15}, {"distance_Å": 0.9, "screening": 0.0185, "electrons": "24 σ, 20 π, 4 δ", "spin": 0, "S²": 0.0, "highest_filled_level_eV": -3.19, "dipole_D": 3.59, "next_configuration_eV": 0.61, "starts_tried": 12}, {"distance_Å": 1.0, "screening": 0.0142, "electrons": "24 σ, 20 π, 4 δ", "spin": 0, "S²": 0.0, "highest_filled_level_eV": -3.31, "dipole_D": 3.65, "next_configuration_eV": 0.87, "starts_tried": 12}, {"distance_Å": 1.1, "screening": 0.0111, "electrons": "24 σ, 20 π, 4 δ", "spin": 0, "S²": 0.0, "highest_filled_level_eV": -3.44, "dipole_D": 3.76, "starts_tried": 12}, {"distance_Å": 1.2, "screening": 0.00862, "electrons": "24 σ, 20 π, 4 δ", "spin": 0, "S²": 0.0, "highest_filled_level_eV": -3.55, "dipole_D": 3.98, "starts_tried": 8}, {"distance_Å": 1.3, "screening": 0.00665, "electrons": "24 σ, 20 π, 4 δ", "spin": 0, "S²": 0.0, "highest_filled_level_eV": -3.59, "dipole_D": 4.24, "starts_tried": 8}, {"distance_Å": 1.4, "screening": 0.00507, "electrons": "24 σ, 20 π, 4 δ", "spin": 0, "S²": 0.0, "highest_filled_level_eV": -3.6, "dipole_D": 4.5, "starts_tried": 8}, {"distance_Å": 1.5, "screening": 0.00384, "electrons": "24 σ, 20 π, 4 δ", "spin": 0, "S²": 0.0, "highest_filled_level_eV": -3.59, "dipole_D": 4.71, "starts_tried": 8}, {"distance_Å": 1.6, "screening": 0.0029, "electrons": "24 σ, 20 π, 4 δ", "spin": 0, "S²": 0.0, "highest_filled_level_eV": -3.58, "dipole_D": 4.86, "starts_tried": 8}, {"distance_Å": 1.8, "screening": 0.00168, "electrons": "24 σ, 20 π, 4 δ", "spin": 0, "S²": 0.0, "highest_filled_level_eV": -3.58, "dipole_D": 4.96, "starts_tried": 8}, {"distance_Å": 2.0, "screening": 0.00101, "electrons": "24 σ, 20 π, 4 δ", "spin": 0, "S²": 0.0, "highest_filled_level_eV": -3.65, "dipole_D": 4.76, "starts_tried": 8}, {"distance_Å": 2.2, "screening": 0.000639, "electrons": "24 σ, 20 π, 4 δ", "spin": 0, "S²": 0.0, "highest_filled_level_eV": -3.77, "dipole_D": 4.29, "starts_tried": 8}, {"distance_Å": 2.4, "screening": 0.000423, "electrons": "24 σ, 20 π, 4 δ", "spin": 0, "S²": 0.0, "highest_filled_level_eV": -3.93, "dipole_D": 3.66, "starts_tried": 8}, {"distance_Å": 2.6, "screening": 0.000289, "electrons": "24 σ, 20 π, 4 δ", "spin": 0, "S²": 0.0, "highest_filled_level_eV": -4.1, "dipole_D": 2.97, "starts_tried": 8}, {"distance_Å": 2.8, "screening": 0.000199, "electrons": "24 σ, 20 π, 4 δ", "spin": 0, "S²": 0.0, "highest_filled_level_eV": -4.27, "dipole_D": 2.3, "starts_tried": 8}, {"distance_Å": 3.0, "screening": 0.000136, "electrons": "24 σ, 20 π, 4 δ", "spin": 0, "S²": 0.0, "highest_filled_level_eV": -4.41, "dipole_D": 1.71, "starts_tried": 8}, {"distance_Å": 3.25, "screening": 8.03e-05, "electrons": "24 σ, 20 π, 4 δ", "spin": 0, "S²": 0.0, "highest_filled_level_eV": -4.56, "dipole_D": 1.12, "starts_tried": 8}, {"distance_Å": 3.5, "screening": 4.41e-05, "electrons": "24 σ, 20 π, 4 δ", "spin": 0, "S²": 0.0, "highest_filled_level_eV": -4.66, "dipole_D": 0.71, "starts_tried": 8}, {"distance_Å": 3.75, "screening": 2.18e-05, "electrons": "24 σ, 20 π, 4 δ", "spin": 0, "S²": 0.0, "highest_filled_level_eV": -4.72, "dipole_D": 0.43, "starts_tried": 8}]}, "convergence_with_the_basis": [{"distance_Å": 0.3, "r²SCAN_eV": {"double_zeta": 3419.9, "triple_zeta": 3388.3, "quadruple_zeta": 3386.0}, "triple_over_quadruple_in_%": 0.1}, {"distance_Å": 0.7, "r²SCAN_eV": {"double_zeta": 314.3, "triple_zeta": 312.8, "quadruple_zeta": 312.6}, "triple_over_quadruple_in_%": 0.1}, {"distance_Å": 1.3, "r²SCAN_eV": {"double_zeta": 31.93, "triple_zeta": 31.81, "quadruple_zeta": 31.77}, "triple_over_quadruple_in_%": 0.1}, {"distance_Å": 2.0, "r²SCAN_eV": {"double_zeta": 3.173, "triple_zeta": 3.138, "quadruple_zeta": 3.13}, "triple_over_quadruple_in_%": 0.2}], "against_VASP": {"about": "How close VASP's PAW files can come. These are other runs than those above: r²SCAN without spin and with Fermi smearing of 0.3 eV, for the pair and its atoms, so that both codes treat spin and occupations alike. The values are free energies. VASP had its PBE-made files, a cubic box of 11 Å and the stated cutoff. Its error is against PySCF with all electrons, and includes those of its frozen cores, its overlapping spheres, its cutoff and its box, and that of PySCF's basis. The box's reached 3.5% in tests with Cs, at 3 eV. VASP's error is given as a percentage only where the all-electron repulsion is over 3 eV. A null is a run that didn't converge or finish, as VASP's may not where its spheres overlap far.", "values": [{"distance_Å": 0.8, "all_electrons_eV": 193.9, "VASP_eV": {"Mg and Kr at 400 eV": 138.7, "Mg_pv and Kr at 500 eV": 205.0, "Mg_sv_GW and Kr_GW at 900 eV": 155.1}, "error_in_%": {"Mg and Kr at 400 eV": -28.5, "Mg_pv and Kr at 500 eV": 5.7, "Mg_sv_GW and Kr_GW at 900 eV": -20.0}}, {"distance_Å": 0.9, "all_electrons_eV": 127.6, "VASP_eV": {"Mg and Kr at 400 eV": 108.6, "Mg_pv and Kr at 500 eV": 141.7, "Mg_sv_GW and Kr_GW at 900 eV": 103.5}, "error_in_%": {"Mg and Kr at 400 eV": -14.9, "Mg_pv and Kr at 500 eV": 11.0, "Mg_sv_GW and Kr_GW at 900 eV": -18.8}}, {"distance_Å": 1.0, "all_electrons_eV": 88.04, "VASP_eV": {"Mg and Kr at 400 eV": 84.14, "Mg_pv and Kr at 500 eV": 99.1, "Mg_sv_GW and Kr_GW at 900 eV": 75.09}, "error_in_%": {"Mg and Kr at 400 eV": -4.4, "Mg_pv and Kr at 500 eV": 12.6, "Mg_sv_GW and Kr_GW at 900 eV": -14.7}}, {"distance_Å": 1.1, "all_electrons_eV": 62.46, "VASP_eV": {"Mg and Kr at 400 eV": 63.07, "Mg_pv and Kr at 500 eV": 69.63, "Mg_sv_GW and Kr_GW at 900 eV": 57.19}, "error_in_%": {"Mg and Kr at 400 eV": 1.0, "Mg_pv and Kr at 500 eV": 11.5, "Mg_sv_GW and Kr_GW at 900 eV": -8.4}}, {"distance_Å": 1.2, "all_electrons_eV": 44.65, "VASP_eV": {"Mg and Kr at 400 eV": 45.93, "Mg_pv and Kr at 500 eV": 48.67, "Mg_sv_GW and Kr_GW at 900 eV": 43.62}, "error_in_%": {"Mg and Kr at 400 eV": 2.9, "Mg_pv and Kr at 500 eV": 9.0, "Mg_sv_GW and Kr_GW at 900 eV": -2.3}}, {"distance_Å": 1.3, "all_electrons_eV": 31.79, "VASP_eV": {"Mg and Kr at 400 eV": 32.84, "Mg_pv and Kr at 500 eV": 33.78, "Mg_sv_GW and Kr_GW at 900 eV": 32.36}, "error_in_%": {"Mg and Kr at 400 eV": 3.3, "Mg_pv and Kr at 500 eV": 6.2, "Mg_sv_GW and Kr_GW at 900 eV": 1.8}}, {"distance_Å": 1.4, "all_electrons_eV": 22.51, "VASP_eV": {"Mg and Kr at 400 eV": 23.23, "Mg_pv and Kr at 500 eV": 23.4, "Mg_sv_GW and Kr_GW at 900 eV": 23.27}, "error_in_%": {"Mg and Kr at 400 eV": 3.2, "Mg_pv and Kr at 500 eV": 3.9, "Mg_sv_GW and Kr_GW at 900 eV": 3.4}}, {"distance_Å": 1.5, "all_electrons_eV": 15.9, "VASP_eV": {"Mg and Kr at 400 eV": 16.35, "Mg_pv and Kr at 500 eV": 16.3, "Mg_sv_GW and Kr_GW at 900 eV": 16.38}, "error_in_%": {"Mg and Kr at 400 eV": 2.9, "Mg_pv and Kr at 500 eV": 2.5, "Mg_sv_GW and Kr_GW at 900 eV": 3.0}}, {"distance_Å": 1.6, "all_electrons_eV": 11.25, "VASP_eV": {"Mg and Kr at 400 eV": 11.52, "Mg_pv and Kr at 500 eV": 11.45, "Mg_sv_GW and Kr_GW at 900 eV": 11.47}, "error_in_%": {"Mg and Kr at 400 eV": 2.3, "Mg_pv and Kr at 500 eV": 1.7, "Mg_sv_GW and Kr_GW at 900 eV": 1.9}}, {"distance_Å": 1.8, "all_electrons_eV": 5.773, "VASP_eV": {"Mg and Kr at 400 eV": 5.835, "Mg_pv and Kr at 500 eV": 5.83, "Mg_sv_GW and Kr_GW at 900 eV": 5.794}, "error_in_%": {"Mg and Kr at 400 eV": 1.1, "Mg_pv and Kr at 500 eV": 1.0, "Mg_sv_GW and Kr_GW at 900 eV": 0.4}}, {"distance_Å": 2.0, "all_electrons_eV": 3.117, "VASP_eV": {"Mg and Kr at 400 eV": 3.116, "Mg_pv and Kr at 500 eV": 3.134, "Mg_sv_GW and Kr_GW at 900 eV": 3.111}, "error_in_%": {"Mg and Kr at 400 eV": 0.0, "Mg_pv and Kr at 500 eV": 0.5, "Mg_sv_GW and Kr_GW at 900 eV": -0.2}}]}, "run_times": ["a free atom's levels in PySCF, in r²SCAN and then Hartree–Fock, to choose its frozen core, 2 runs (1 atoms): 2 to 3 s each on 16 vCPUs (AMD EPYC, Intel Xeon).", "all-electron runs of a free atom in PySCF: a search of its configurations in r²SCAN, and then LDA, PBE0, ωB97M-V, Hartree–Fock, MP2 and CCSD(T), 2 runs (1 atoms): 10 to 20 s each on 16 vCPUs (AMD EPYC, Intel Xeon).", "all-electron runs of the pair at each distance in PySCF: a search of its configurations in r²SCAN, and then LDA, PBE0, ωB97M-V, Hartree–Fock, MP2 and CCSD(T) (2 atoms): 2,893 s on 32 vCPUs (AMD EPYC).", "a search of the pair's configurations, in all-electron Hartree–Fock in PySCF (2 atoms): 156 s on 16 vCPUs (AMD EPYC).", "all-electron r²SCAN single points without spin in PySCF, of the pair and its atoms (2 atoms): 52 s on 16 vCPUs (AMD EPYC)."]}